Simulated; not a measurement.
{"formula": "Ag2HgGeSe2S2", "space_group": "Fmm2", "property": "spin–orbit splittings at the band edges", "method": {"name": "r²SCAN with spin–orbit coupling", "program": "dft", "known_error": "In our tests on 11 semiconductors with no atom heavier than tellurium, r²SCAN's split-off energies were typically 5% under the measured ones (in Carrier and Wei, arXiv:cond-mat/0403409), while its gaps are usually too narrow, and its spin splittings have had only one test against measurement (Sakano et al., arXiv:1205.3005)."}, "notes": ["The bands, and so the gap, were made self-consistent with spin–orbit coupling, with no atom moved.", "Coordinates of k are in the reciprocal axes of the conventional cell.", "The remaining notes are on the crystal's structure and ground state.", "The ground state's two gaps alone don't show whether spin–orbit coupling has inverted the bands.", "r²SCAN+rVV10 puts Cu's and Ag's filled d levels too high, so such a compound's gap is typically 0.6 to 1.1 eV too narrow, and can close."], "caution": "Some of these results are doubtful; see the notes after them.", "structure": {"cell": {"a": 8.002, "b": 8.258, "c": 11.813}, "sites": [["Ag", "8b", 0.25, 0.25, 0], ["Hg", "4a", 0, 0, 0.2386], ["Ge", "4a", 0, 0, 0.731], ["Se", "8c", 0, 0.2259, 0.855], ["S", "8d", 0.2242, 0, 0.6176]], "relaxed_in": "r²SCAN+rVV10", "starting_structure": "a calculated one from the Open Quantum Materials Database"}, "values": {"r²SCAN_gap_without_the_coupling_eV": 0.24, "r²SCAN_gap_with_the_coupling_eV": 0.23, "valence_top_at": "near k = (0, 0.02, 0)", "conduction_bottom_at": "near k = (0.01, 0, 0)", "valence_spin_splitting_meV": 9, "valence_spin_splitting_coefficient_α_eV_Å": 0.47, "conduction_spin_splitting_meV": 6, "conduction_spin_splitting_coefficient_α_eV_Å": 0.7}, "ground_state": {"method": "r²SCAN+rVV10", "program": "dft", "energy_above_hull_meV_per_atom": 26, "magnetic_order": "none"}, "notes_on_the_results": {"notes": ["r²SCAN's gap with the coupling, 0.23 eV, is well under HSE06's with spin–orbit coupling, 0.79, which can make the spin splittings many times too large.", "Without the coupling, neither edge is a threefold level that lies clear of the other bands, so no split-off energy is given.", "Spins at the valence edge: the band's two branches lie 9.2 meV apart. The edge lies 0.016 Å⁻¹ from Γ, where time reversal makes them meet, and 2.2 meV higher than the band there. Near Γ they part by 2αk, with a linear coefficient α of 0.47 eV Å along [1 0 0], 0.33 along [0 1 0], and next to nothing at right angles to both. The spins circle round the point at right angles to k, in Rashba's pattern. Their component along any one axis makes up at most 69% of their squared length, with each direction of k weighted by its splitting squared.", "Spins at the conduction edge: the band's two branches lie 5.7 meV apart. The edge lies 0.004 Å⁻¹ from Γ, where time reversal makes them meet, and 1.6 meV lower than the band there. Near Γ they part by 2αk, with a linear coefficient α of 0.70 eV Å across [0 0 1] and next to nothing along it. The spins circle round the point at right angles to k, in Rashba's pattern. Their component along any one axis makes up at most 53% of their squared length, with each direction of k weighted by its splitting squared."]}, "run_times": {"this_property": ["r²SCAN single point, 2 runs (8 atoms): 6 s (4×4×4 k-mesh) and 23 s (200 k-points) on 4 vCPUs.", "r²SCAN single point with band energies, 3 runs (8 atoms, 128 k-points): from 10 s (bands at 8 k-points) to 42 s (bands at 110 k-points) on 4 vCPUs, summing to 62 s.", "r²SCAN+SOC single point with band energies (8 atoms, 75 k-points, with a search for the band edges): 72 s on 16 vCPUs (AMD EPYC).", "Together these used 25 vCPU-minutes."]}}